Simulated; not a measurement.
{"formula": "BiInWO6", "space_group": "P-31c", "property": "Seebeck coefficient against doping and temperature", "of": {"carriers": "holes"}, "method": {"name": "Boltzmann equation at a constant relaxation time, on r²SCAN's bands with spin–orbit coupling", "program": "The DFT code and BoltzTraP2 26.3.1", "known_error": "In our only tests with gaps over 1 eV in r²SCAN, on three oxides and TiCoSb, whose gaps reach 2.2 eV, it fell short of all 14 measured coefficients, typically by a third. Our checks add no k-points between the lines that a note describes, so a value can occasionally be off by several times what they show, above all where many bands cross near an edge, as in a supercell."}, "notes": ["Each mass is that of one parabolic band with as many holes and the same conductivity or Seebeck coefficient.", "The values without an axis are for grains of all orientations side by side.", "While one sign of carrier conducts, the coefficient depends on how the relaxation time changes with energy, and not on its length. The second set of values has scattering in proportion to the density of states, which in doped crystals missed measurements by more, nearly always falling short, and sometimes had the wrong sign.", "Doping only moves the Fermi level in the static crystal's bands, which is crude at 10²¹ per cm³. Phonon drag and polarons are left out, and whether the crystal can be so doped or so heated isn't calculated.", "The remaining notes are on the crystal's structure and ground state.", "The gap in r²SCAN is typically 20 to 30% too narrow, by our tests.", "With spin–orbit coupling a gap in r²SCAN is usually too narrow, so it needn't be nearer the real one than the gap without."], "caution": "Some of these results are doubtful; see the notes after them.", "values": {"net_doping_per_cm3": [1e+18, 1e+19, 1e+20, 1e+21], "seebeck_coefficient_microvolt_per_K": {"300 K": [412, 221, 73, 43], "600 K": [505, 310, 137, 71], "900 K": [572, 376, 196, 93]}, "seebeck_coefficient_with_scattering_by_density_of_states_microvolt_per_K": {"300 K": [365, 177, 41, -23], "600 K": [450, 255, 83, -33], "900 K": [501, 304, 120, -19]}, "seebeck_coefficient_by_axis_microvolt_per_K": {"a": {"300 K": [413, 221, 73, 41], "600 K": [506, 310, 137, 66], "900 K": [572, 375, 195, 86]}, "c": {"300 K": [411, 220, 73, null], "600 K": [505, 310, 137, 78], "900 K": [574, 377, 198, 104]}}, "conductivity_over_relaxation_time_1e18_per_ohm_m_s": {"300 K": [0.051, 0.51, 4.6, 30], "600 K": [0.047, 0.47, 4.4, 29], "900 K": [0.042, 0.42, 3.9, 26]}, "conductivity_over_relaxation_time_by_axis_1e18_per_ohm_m_s": {"a": {"300 K": [0.049, 0.49, 4.5, 30], "600 K": [0.046, 0.46, 4.2, 28], "900 K": [0.041, 0.41, 3.8, 24]}, "c": {"300 K": [0.054, 0.54, 4.9, null], "600 K": [0.05, 0.5, 4.6, 30], "900 K": [0.045, 0.45, 4.2, 28]}}, "undoped_seebeck_coefficient_microvolt_per_K": {"900 K": 68}, "undoped_seebeck_coefficient_with_scattering_by_density_of_states_microvolt_per_K": {"900 K": 626}, "undoped_seebeck_coefficient_by_axis_microvolt_per_K": {"a": {"900 K": 18}, "c": {"900 K": 170}}, "undoped_conductivity_over_relaxation_time_1e18_per_ohm_m_s": {"900 K": 0.00033}, "undoped_conductivity_over_relaxation_time_by_axis_1e18_per_ohm_m_s": {"a": {"900 K": 0.00034}, "c": {"900 K": 0.00033}}, "undoped_carriers_of_each_sign_per_cm3": {"900 K": 4300000000000000.0}, "fermi_level_below_the_valence_band_top_eV": {"300 K": [-0.06, 0.01, 0.14, 0.44], "600 K": [-0.17, -0.05, 0.12, 0.42], "900 K": [-0.32, -0.14, 0.07, 0.38]}, "conductivity_mass_in_electron_masses": {"300 K": [0.55, 0.56, 0.61, 0.93], "600 K": [0.59, 0.6, 0.64, 0.99], "900 K": [0.66, 0.67, 0.72, 1.1]}, "seebeck_mass_in_electron_masses": {"300 K": [0.53, 0.53, 0.54, 1.4], "600 K": [0.55, 0.55, 0.58, 1.2], "900 K": [0.61, 0.62, 0.67, 1.1]}, "highest_power_factor_over_relaxation_time_1e10_W_per_m_K2_s": {"300 K": 5.5, "600 K": 14, "900 K": 22}, "doping_at_that_power_factor_per_cm3": {"300 K": 1e+21, "600 K": 1e+21, "900 K": 9e+20}, "seebeck_coefficient_at_that_power_factor_microvolt_per_K": {"300 K": 43, "600 K": 71, "900 K": 98}, "with_a_coefficient_of_at_least_100_microvolt_per_K": {"highest_power_factor_over_relaxation_time_1e10_W_per_m_K2_s": {"300 K": 2.9, "600 K": 8.5, "900 K": 22}, "doping_at_that_power_factor_per_cm3": {"300 K": 3e+19, "600 K": 2e+20, "900 K": 8e+20}, "seebeck_coefficient_at_that_power_factor_microvolt_per_K": {"300 K": 136, "600 K": 101, "900 K": 101}}, "gap_of_these_bands_eV": 1.59}, "structure": {"cell": {"a": 5.405, "c": 9.709}, "sites": [["Bi", "2b", 0, 0, 0], ["In", "2c", "1/3", "2/3", 0.25], ["W", "2d", "2/3", "1/3", 0.25], ["O", "12i", 0.0318, 0.3796, 0.6382]], "relaxed_in": "r²SCAN", "starting_structure": "a calculated one from the Alexandria database"}, "ground_state": {"method": "r²SCAN", "program": "dft", "energy_above_hull_meV_per_atom": 86, "magnetic_order": "none"}, "notes_on_the_results": {"notes": ["The bands have a gap of 1.59 eV, against a gap of 1.77 eV without spin–orbit coupling.", "Within 0.3 eV of their top, the valence bands have maxima at Γ (one valley).", "The sums count the calculated bands' states within 1.2 eV of the band edges, with BoltzTraP2's limit on the Fermi function's argument (fd._FD_XMAX) set to 60. For the second set, our script finds the mean squared velocity at each energy in bins of 0.005 meV, on up to eight randomly shifted k-meshes.", "BoltzTraP2 interpolated the bands from 266 k-points that symmetry leaves distinct, and misses further points near the edges by about 1 meV. The crystal's lattice planes lie up to 9.7 Å apart, so each k-point near a band edge was put on a line of 16 across the zone, at right angles to those planes. As a check, the sums were repeated with lines of half as many, and with a Fourier series that is smoother from one line to the next, each time with other random shifts. That changes the given tables of Seebeck coefficients and conductivities by 5% or less, with a coefficient's size taken as at least 86 μV/K and at most 500. Any that it changes by over 5%, or doesn't give, is null, as is an axis's coefficient wherever its conductivity is. So is any mass or power factor that rests on one, or itself changes by over 10%, or whose best doping isn't settled.", "The undoped values hang on the gap, and the coefficient above all on the assumption that electrons and holes have the same relaxation time. At 900 K they hold only for a perfect crystal, since a real one's defects can outnumber so few carriers. At 300 and 600 K so few carriers cross the gap that they aren't given.", "The highest power factor is sought among the dopings of 10¹⁷ to 10²¹ per cm³ that give the coefficient the carriers' own sign, and leave the Fermi level within 0.5 eV of the gap. At 300 and 600 K it is still rising at one of those limits. At 300, 600 and 900 K its coefficient is under 100 μV/K in size, so the carriers' own conduction of heat would leave a poor thermoelectric."]}, "run_times": {"this_property": ["r²SCAN+SOC single point with band energies, 3 runs (18 atoms, 48 k-points): from 10 s (bands at 28 k-points) to 36 s (bands at 93 k-points) on 16 vCPUs (AMD EPYC), summing to 56 s.", "r²SCAN+SOC single point with band energies (18 atoms, 48 k-points, bands at 178 k-points): 95 s on 16 vCPUs (Intel Xeon).", "BoltzTraP2, band interpolation and Boltzmann transport, 3 runs (18 atoms, 8 bands): from 7 s (162 irreducible k-points) to 8 s (266 irreducible k-points) on 4 vCPUs (AMD EPYC), summing to 23 s.", "BoltzTraP2, band interpolation and search for valleys (18 atoms, 8 bands, 94 irreducible k-points): 2 s on 4 vCPUs (Intel Xeon).", "Together these used 42 vCPU-minutes."]}}